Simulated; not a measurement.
{"formula": "YScAl2", "space_group": "P4/mmm", "property": "Bader charges", "method": {"name": "r²SCAN, with Bader's analysis of the density", "program": "our DFT code", "known_error": "In our tests on over 100 crystals, our DFT code's and VASP's mean charges of an element differed by 0.01 e in the median, and by about 0.3 e at most, in perchlorates, where our DFT code's match a calculation with all the electrons."}, "notes": ["A Bader charge is not an oxidation state: in a salt it's usually smaller, and in an alloy it also counts how the atoms share the space.", "Our own script averages the atoms' charges, and gives any maximum of the density on a bond between two like atoms of a non-metal or metalloid to those atoms.", "Electrons between the atoms, as in an electride, count as an atom's unless the density has a maximum there."], "caution": "The crystal's structure or ground state is in some doubt; see the notes after the results.", "structure": {"cell": {"a": 4.908, "c": 3.544}, "sites": [["Y", "1a", 0, 0, 0], ["Sc", "1c", 0.5, 0.5, 0], ["Al", "2e", 0, 0.5, 0.5]], "relaxed_in": "r²SCAN", "starting_structure": "a calculated one from the Alexandria database"}, "values": {"mean_charges_e": {"Y": 1.29, "Sc": 1.31, "Al": -1.3}, "mean_basin_volumes_Å3": {"Y": 16.9, "Sc": 13.5, "Al": 27.5}}, "ground_state": {"method": "r²SCAN", "program": "our DFT code", "energy_above_hull_meV_per_atom": 69, "magnetic_order": "none"}, "notes_on_the_results": {"notes": ["The remaining notes are on the crystal's structure and ground state.", "Another structure of this formula, one from Alexandria in space group P4/mmm too but with its atoms arranged differently, lies 34 meV per atom below the crystal."]}, "run_times": {"this_property": ["Our DFT code, r²SCAN single point with Bader charges (4 atoms, 2,400 k-points): 16 s on 4 vCPUs (Intel Xeon)."]}}